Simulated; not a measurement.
{"stack_from_the_bottom_up": "ZrN(001) | Cu(111)", "subject": "The electrical resistance and the adhesion of a clean, sharp join of two conductors, as at the floor of a via in a chip's wiring.", "series": ["Sharp joins with ZrN(001) (what changes is the other conductor, and with it the match of the lattices)", "Sharp joins with Cu(111) (what changes is the other conductor, and with it the match of the lattices)"], "method": {"structure": "Plane-wave PAW r²SCAN in our DFT code, at 0 K, with a smooth cutoff centred on 510 eV and no spin–orbit coupling. The slab has 155 atoms and 84 Å², with vacuum beyond it and a dipole correction. Its crystals share one plane lattice, at which each bulk was relaxed along the normal. Each lead's outer planes keep that bulk's spacing, and the upper ones move as one block. The rest was relaxed with 10 k-points in the plane and 0.2 eV of Gaussian smearing, without spin.", "search": "The learned potentials PET-MAD-XS and PET-MAD proposed forms, in 360 relaxations and short anneals. Those varied each crystal's translation and twin, and the number of each lead's atoms at its face (by whole formula units), which come from or go to its bulk. 2 of 2 independent searches ended within 0.01 J/m² of PET-MAD's lowest. r²SCAN relaxed 6 forms, and the lowest that kept both leads' crystals whole is given. The faces, their terminations and orientation, and the repeat were chosen, and not searched. The interfaces were kept sharp, so mixing and reaction weren't tried.", "resistance": "Landauer transmission at zero bias between two semi-infinite perfect crystals, from plane-wave PAW DFT in our DFT code, in r²SCAN, PBEsol and LAK (the meta-GGA of Lebeda, Aschebrock and Kümmel), all on one structure. The junction's potential comes from a slab of 310 atoms, with about 15 Å or more of each crystal, k-points that span 38 Å or more, a Gaussian smearing of 0.1 eV and no search for lower electronic states. Each crystal's potential comes from a bulk run of its own. The plane waves fade out smoothly around 510 eV in r²SCAN, 480 eV in PBEsol and 570 eV in LAK. The conductance per area, G, is averaged over the electrons' energies at 300 K, with the atoms at rest, and is summed over 52 inequivalent k-points in r²SCAN, on a fixed mesh of 10×10. With G₁ and G₂ the perfect crystals' ballistic conductances, the specific resistance is 1/G − (1/G₁ + 1/G₂)/2, a formula that takes the arriving electrons' directions to be randomised. 1 fΩ m² is 10⁻¹⁵ Ω m².", "adhesion": "The work of adhesion parts two materials. A bare lead is left with a perfect, pure face, for which any atoms come from or go to its bulk. Each half keeps the stack's plane lattice, and was shaken and relaxed by r²SCAN, with no search for reconstructions. The energies are single points with 24 k-points and 0.15 eV of smearing, extrapolated to none, each with a search for lower electronic states, which tries other magnetic orders in r²SCAN only. PBEsol and RPBE use r²SCAN's structures, scaled evenly to their own mean volume of the two leads."}, "checks_and_errors": {"resistance": "This method missed its lab check. On sharp joins of 27 pairs of elemental metals, the main method differed from the resistances measured in cold, mostly sputtered multilayers by a factor of 1.8 on average, with 16 too high, and several off by over threefold. A magnet counted by a quarter of the sum of its two spins' resistances. Without the 4 pairs that mix most in those samples the mean factor was 1.6. Where two pairs' measurements differ by over 75%, it ordered them rightly 83% of the time. Through a layer of h-BN it was many orders of magnitude under the one measurement, whose transferred sheet may not have been in clean contact. We found no usable measurement for a conducting liner, a residue or a compound's join. As a second code, SIESTA with TBtrans repeated 88 of our smaller junctions in PBEsol, on the same structures and by the same formula. Of those, 53 had a liner or residue, and 81 were drawn at random. It gave no result on 2 more. It hadn't finished 2 more. Our DFT code's whole resistance differed from SIESTA's by a median 1.9%, and by at most 17%.", "adhesion": "Works of adhesion missed our lab check, on 12 similar pairs, nearly all with Cu. Clean cells at 0 K differed from the measurements, most of which were made hot, by 99% of their size on average (10 too high).", "our_tests_of_these_stacks": "In 12 stacks, longer leads with refined k-points moved the resistance by under 4%, but by 9% through graphene. In eight, denser k-points moved the work by under 1%. Relaxing 4 Å more of each lead moved the work by up to 3%, and the resistance by up to 4% in six joins and by 5, 9 and 21% through three crystalline films. In 12 joins drawn at random, a search of twice the effort from another seed found a form over 0.01 J/m² lower once, by 0.02 J/m². Another orientation can change both values far more. ", "limits": "A real join is often rough, mixed or contaminated. A small repeat has no widely spaced misfit dislocations, and fixes the crystals' orientation and strain."}, "layers_in_r²SCAN": {"lower ZrN": {"crystal": "rock salt", "surface_cells": 8, "principal_strains_in_the_plane_percent": [0.6, -1.3], "strain_along_the_normal_percent": 0.1}, "upper Cu": {"crystal": "fcc", "surface_cells": 15, "principal_strains_in_the_plane_percent": [1.3, -0.6], "strain_along_the_normal_percent": -0.2, "least_angle_between_its_closest_rows_of_metal_atoms_and_those_of_the_crystal_below_deg": 0}, "atoms_added_to_the_lower_and_the_upper_lead's_perfect_face": [0, 0]}, "resistance": {"by_method": {"r²SCAN": {"specific_resistance_fOhm_m2": 1.94, "conductance_per_fOhm_m2": 0.3486, "perfect_crystal's_ballistic_conductance_per_fOhm_m2": {"lower ZrN": 1.05, "upper Cu": 1.12}, "percent_of_channels_reflected": {"lower ZrN": 66.7, "upper Cu": 68.9}, "percent_that_must_reflect_for_want_of_a_channel_at_the_same_wavevector_of_this_cell": {"lower ZrN": 3.0, "upper Cu": 9.0}, "change_in_the_resistance_on_every_other_k_point_percent": 4.4}, "PBEsol": {"specific_resistance_fOhm_m2": 1.82, "conductance_per_fOhm_m2": 0.3631, "perfect_crystal's_ballistic_conductance_per_fOhm_m2": {"lower ZrN": 1.04, "upper Cu": 1.12}, "percent_of_channels_reflected": {"lower ZrN": 64.9, "upper Cu": 67.5}, "percent_that_must_reflect_for_want_of_a_channel_at_the_same_wavevector_of_this_cell": {"lower ZrN": 3.0, "upper Cu": 10.0}, "change_in_the_resistance_on_every_other_k_point_percent": 4.7}, "LAK": {"specific_resistance_fOhm_m2": 1.97, "conductance_per_fOhm_m2": 0.3454, "perfect_crystal's_ballistic_conductance_per_fOhm_m2": {"lower ZrN": 1.05, "upper Cu": 1.12}, "percent_of_channels_reflected": {"lower ZrN": 67.1, "upper Cu": 69.1}, "percent_that_must_reflect_for_want_of_a_channel_at_the_same_wavevector_of_this_cell": {"lower ZrN": 3.0, "upper Cu": 9.0}, "change_in_the_resistance_on_every_other_k_point_percent": 4.6}}, "range_across_methods_as_percent_of_their_mean": 7.7, "what_it_adds_to_a_via_of_10_by_10_nm_in_r²SCAN_ohm": 19.4, "specific_resistance_if_the_join_scattered_every_electron_at_random_from_r²SCAN's_leads_fOhm_m2": 0.924}, "adhesion": {"lower ZrN | upper Cu": {"work_of_adhesion_J_m2": {"r²SCAN": 1.6, "PBEsol": 1.58, "RPBE": 0.95}, "work_functions_of_the_parted_faces_in_r²SCAN_eV": {"lower half": 2.13, "upper half": 4.84}}}, "other_low_forms": [{"r²SCAN_energy_over_the_given_form_J_m2": 0.005, "r²SCAN_specific_resistance_fOhm_m2": 1.94}], "bonds_and_charges_in_r²SCAN": {"lower ZrN | upper Cu": {"spacing_of_the_two_first_layers_A": 2.66, "their_ranges_of_heights_A": [0.2, 0.62], "pairs_of_the_two_materials": {"N-Cu": {"shortest_A": 2.23, "within_2.44_A": {"per_nm2": 1.2, "mean_A": 2.23}}, "Zr-Cu": {"shortest_A": 2.75, "within_3.32_A": {"per_nm2": 28.7, "mean_A": 3.0}}}, "atoms_at_the_interface": {"lower ZrN": {"N": {"atoms": 8, "mean_bader_charge_e": -1.84}, "Zr": {"atoms": 8, "mean_bader_charge_e": 2.06}}, "upper Cu": {"Cu": {"atoms": 15, "mean_bader_charge_e": -0.15}}}}, "the leads' deeper relaxed planes": {"lower ZrN": {"N": {"atoms": 16, "mean_bader_charge_e": -1.97}, "Zr": {"atoms": 16, "mean_bader_charge_e": 1.99}}, "upper Cu": {"Cu": {"atoms": 30, "mean_bader_charge_e": 0.0}}}, "net_bader_charge_e_per_nm2": {"lower ZrN": 2.6, "upper Cu": -2.6}}, "structure": {"about": "The relaxed slab. Its first 32 atoms and its next 30 are perfect crystal, which the lower and the upper lead continue.", "cell_A": [[9.1441, 0.0, 0.0], [-0.1753, 9.1408, 0.0], [0.0, 0.0, 34.0]], "atoms_A": [["N", 2.286, 0.0, 8.796], ["N", 4.528, 2.285, 8.796], ["N", 6.77, 4.57, 8.796], ["N", -0.131, 6.856, 8.796], ["N", 4.441, 6.856, 8.796], ["N", 6.858, 0.0, 8.796], ["N", -0.044, 2.285, 8.796], ["N", 2.198, 4.57, 8.796], ["Zr", 0.0, 0.0, 8.796], ["Zr", 2.242, 2.285, 8.796], ["Zr", 4.484, 4.57, 8.796], ["Zr", 6.727, 6.856, 8.796], ["Zr", 2.155, 6.856, 8.796], ["Zr", 4.572, 0.0, 8.796], ["Zr", 6.814, 2.285, 8.796], ["Zr", -0.088, 4.57, 8.796], ["N", 0.0, 0.0, 6.5], ["N", 2.242, 2.285, 6.5], ["N", 4.484, 4.57, 6.5], ["N", 6.727, 6.856, 6.5], ["N", 2.155, 6.856, 6.5], ["N", 4.572, 0.0, 6.5], ["N", 6.814, 2.285, 6.5], ["N", -0.088, 4.57, 6.5], ["Zr", 6.858, 0.0, 6.5], ["Zr", -0.044, 2.285, 6.5], ["Zr", 2.198, 4.57, 6.5], ["Zr", 4.441, 6.856, 6.5], ["Zr", -0.131, 6.856, 6.5], ["Zr", 2.286, 0.0, 6.5], ["Zr", 4.528, 2.285, 6.5], ["Zr", 6.77, 4.57, 6.5], ["Cu", 1.28, 5.909, 24.542], ["Cu", 3.73, 5.3, 24.542], ["Cu", 6.18, 4.691, 24.542], ["Cu", 8.63, 4.081, 24.542], ["Cu", 1.936, 3.472, 24.542], ["Cu", 4.386, 2.863, 24.542], ["Cu", 6.836, 2.253, 24.542], ["Cu", 0.142, 1.644, 24.542], ["Cu", 2.592, 1.034, 24.542], ["Cu", 5.042, 0.425, 24.542], ["Cu", 7.317, 8.956, 24.542], ["Cu", 0.623, 8.347, 24.542], ["Cu", 3.073, 7.738, 24.542], ["Cu", 5.523, 7.128, 24.542], ["Cu", 7.974, 6.519, 24.542], ["Cu", 9.026, 5.485, 26.602], ["Cu", 2.332, 4.876, 26.602], ["Cu", 4.782, 4.267, 26.602], ["Cu", 7.233, 3.657, 26.602], ["Cu", 0.539, 3.048, 26.602], ["Cu", 2.989, 2.438, 26.602], ["Cu", 5.439, 1.829, 26.602], ["Cu", 7.889, 1.22, 26.602], ["Cu", 1.195, 0.61, 26.602], ["Cu", 3.645, 0.001, 26.602], ["Cu", 5.92, 8.532, 26.602], ["Cu", 8.37, 7.923, 26.602], ["Cu", 1.676, 7.314, 26.602], ["Cu", 4.126, 6.704, 26.602], ["Cu", 6.576, 6.095, 26.602], ["N", 0.008, -0.008, 15.6], ["N", 2.238, 2.284, 15.6], ["N", 4.474, 4.582, 15.596], ["N", 6.728, 6.859, 15.6], ["N", 2.156, 6.855, 15.608], ["N", 4.589, 0.018, 15.615], ["N", 6.811, 2.288, 15.646], ["N", 9.038, 4.554, 15.616], ["Zr", 6.685, 9.115, 15.797], ["Zr", -0.017, 2.285, 15.795], ["Zr", 2.2, 4.588, 15.757], ["Zr", 4.423, 6.855, 15.759], ["Zr", -0.114, 6.856, 15.758], ["Zr", 2.11, 9.124, 15.757], ["Zr", 4.499, 2.288, 15.777], ["Zr", 6.766, 4.598, 15.778], ["N", 6.86, 0.004, 13.456], ["N", -0.047, 2.283, 13.456], ["N", 2.195, 4.57, 13.446], ["N", 4.44, 6.859, 13.446], ["N", -0.132, 6.854, 13.447], ["N", 2.287, 0.0, 13.448], ["N", 4.528, 2.288, 13.452], ["N", 6.767, 4.57, 13.452], ["Zr", 4.576, 0.004, 13.398], ["Zr", 6.814, 2.285, 13.42], ["Zr", -0.092, 4.567, 13.399], ["Zr", 2.154, 6.856, 13.388], ["Zr", 6.726, 6.859, 13.392], ["Zr", -0.001, 0.0, 13.394], ["Zr", 2.238, 2.285, 13.392], ["Zr", 4.483, 4.573, 13.393], ["N", 4.574, 0.002, 11.089], ["N", 6.814, 2.286, 11.106], ["N", -0.09, 4.569, 11.089], ["N", 2.154, 6.856, 11.08], ["N", 6.726, 6.857, 11.082], ["N", -0.002, 0.002, 11.084], ["N", 2.241, 2.286, 11.082], ["N", 4.485, 4.57, 11.083], ["Zr", 2.286, 0.0, 11.106], ["Zr", 4.527, 2.286, 11.098], ["Zr", 6.77, 4.571, 11.096], ["Zr", -0.131, 6.856, 11.104], ["Zr", 4.439, 6.857, 11.104], ["Zr", 6.858, 0.001, 11.096], ["Zr", -0.044, 2.286, 11.097], ["Zr", 2.197, 4.571, 11.105], ["Cu", 5.462, 7.179, 18.415], ["Cu", 7.915, 6.602, 18.401], ["Cu", 1.233, 5.989, 18.374], ["Cu", 3.69, 5.35, 18.366], ["Cu", 6.14, 4.742, 18.461], ["Cu", 8.604, 4.177, 18.194], ["Cu", 1.895, 3.543, 18.415], ["Cu", 4.345, 2.912, 18.461], ["Cu", 6.78, 2.32, 17.871], ["Cu", 0.057, 1.74, 18.489], ["Cu", 2.519, 1.102, 18.401], ["Cu", 4.958, 0.461, 18.195], ["Cu", 7.23, 9.051, 18.489], ["Cu", 0.544, 8.434, 18.347], ["Cu", 3.003, 7.794, 18.374], ["Cu", 4.067, 6.75, 20.441], ["Cu", 6.529, 6.143, 20.471], ["Cu", 8.976, 5.519, 20.416], ["Cu", 2.292, 4.941, 20.441], ["Cu", 4.739, 4.316, 20.478], ["Cu", 7.217, 3.659, 20.353], ["Cu", 0.503, 3.122, 20.456], ["Cu", 2.946, 2.491, 20.47], ["Cu", 5.442, 1.85, 20.355], ["Cu", 7.842, 1.273, 20.479], ["Cu", 1.148, 0.662, 20.455], ["Cu", 3.616, 0.057, 20.417], ["Cu", 5.851, 8.574, 20.456], ["Cu", 8.323, 7.975, 20.456], ["Cu", 1.623, 7.372, 20.446], ["Cu", 2.68, 6.333, 22.495], ["Cu", 5.128, 5.724, 22.509], ["Cu", 7.579, 5.096, 22.475], ["Cu", 0.893, 4.509, 22.495], ["Cu", 3.336, 3.897, 22.509], ["Cu", 5.8, 3.273, 22.461], ["Cu", 8.243, 2.678, 22.496], ["Cu", 1.545, 2.067, 22.504], ["Cu", 4.01, 1.459, 22.475], ["Cu", 6.441, 0.842, 22.496], ["Cu", 8.896, 0.236, 22.504], ["Cu", 2.031, 8.774, 22.492], ["Cu", 4.469, 8.154, 22.495], ["Cu", 6.923, 7.549, 22.503], ["Cu", 0.225, 6.934, 22.492]]}, "run_times": ["r²SCAN relaxation of a bulk crystal, in our DFT code (2 atoms): 6 s on 16 vCPUs (AMD EPYC).", "r²SCAN relaxation of a bulk crystal, in our DFT code (1 atoms): 4 s on 8 vCPUs (AMD EPYC).", "r²SCAN relaxation of the bulk crystals on their common plane lattice, in our DFT code (2 atoms): 52 s on 16 vCPUs (AMD EPYC).", "search for the stack's forms with the learned potentials PET-MAD-XS and PET-MAD, 2 runs (155 atoms): 707 to 943 s each on 16 vCPUs (AMD EPYC).", "r²SCAN relaxation of the stack, in our DFT code, 6 runs (154 to 156 atoms): 388 to 1,292 s each on 32 vCPUs (AMD EPYC, Intel Xeon).", "r²SCAN single point of a strained bulk crystal, in our DFT code (1 atoms): 127 s on 16 vCPUs (Intel Xeon).", "r²SCAN single point, in our DFT code, in which at least one calculation stopped for want of memory: 836 s on 32 vCPUs (AMD EPYC).", "r²SCAN single point, in our DFT code (155 atoms): 1,708 s on 60 vCPUs (AMD EPYC).", "r²SCAN single point, in our DFT code (155 atoms): 1,388 s on 32 vCPUs (AMD EPYC).", "r²SCAN relaxation of one of the parted halves, in our DFT code, 2 runs (75 to 80 atoms): 81 to 156 s each on 16 vCPUs (AMD EPYC, Intel Xeon).", "r²SCAN single point, in our DFT code, 2 runs (75 to 80 atoms): 1,005 to 1,727 s each on 16 vCPUs (AMD EPYC, Intel Xeon).", "PBEsol relaxation of a bulk crystal, in our DFT code (2 atoms): 11 s on 16 vCPUs (Intel Xeon).", "PBEsol relaxation of a bulk crystal, in our DFT code (1 atoms): 6 s on 8 vCPUs (AMD EPYC).", "PBEsol single point, in our DFT code, 2 runs (75 to 80 atoms): 816 to 1,059 s each on 16 vCPUs (Intel Xeon).", "RPBE relaxation of a bulk crystal, in our DFT code (2 atoms): 16 s on 16 vCPUs (Intel Xeon).", "RPBE relaxation of a bulk crystal, in our DFT code (1 atoms): 6 s on 8 vCPUs (AMD EPYC).", "RPBE single point, in our DFT code, 2 runs (75 to 80 atoms): 397 to 2,101 s each on 16 vCPUs (AMD EPYC, Intel Xeon).", "PBEsol single point, in our DFT code (155 atoms): 43 s on one H100.", "RPBE single point, in our DFT code (155 atoms): 46 s on one H100.", "r²SCAN transmission in our DFT code, 2 runs (310 atoms): 144 to 148 s each on one H100.", "PBEsol transmission in our DFT code (310 atoms): 130 s on one H100.", "LAK transmission in our DFT code (310 atoms): 186 s on one H100."]}